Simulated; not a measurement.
{"formula": "TaWFe4", "space_group": "F-43m", "property": "electric field gradients and quadrupole couplings", "method": {"name": "r²SCAN", "program": "dft", "known_error": "In our tests on 74 crystals, none a known magnet or with a U, 83 quadrupole couplings lay typically 10% from the measured ones, but small ones can be far off, and in four salts with nearly degenerate d orbitals Fe's Mössbauer splittings were mostly 1.6 to 3 times too large."}, "notes": ["The gradients are for atoms at rest. Vzz is the tensor's principal value of largest size.", "Spin–orbit coupling is left out, which can move the gradients at and beside Ta and W. In our tests it moved some heavy elements' by next to nothing, and Bi's in Bi₂Se₃ by over half.", "The gradients are those of the magnetic state, whose order, uneven filling of the orbitals or slight distortion can give a site a gradient or an asymmetry that the structure's symmetry forbids. Where it makes a site's atoms differ, the largest is given.", "The remaining notes are on the crystal's structure and ground state.", "r²SCAN puts the magnetic metals Cr, Fe and Co too low in energy beside many of their compounds, so one that has been made can seem unstable, most of all where that element is among its competing phases.", "r²SCAN can give a metal moments that are too large, or that the real one lacks, and can choose the wrong order."], "values": {"sites": {"Ta": {"Vzz_1e21_V_per_m2": 0.0}, "W": {"Vzz_1e21_V_per_m2": 0.0}, "Fe": {"Vzz_1e21_V_per_m2": -3.48, "asymmetry": 0.0, "Vzz_axis": "along ⟨111⟩"}}}, "structure": {"cell": {"a": 6.808}, "sites": [["Ta", "4a", 0, 0, 0], ["W", "4c", 0.25, 0.25, 0.25], ["Fe", "16e", 0.6247, 0.6247, 0.6247]], "relaxed_in": "r²SCAN", "starting_structure": "a calculated one from the Alexandria database"}, "ground_state": {"method": "r²SCAN", "program": "dft", "energy_above_hull_meV_per_atom": 69, "magnetic_order": "ferromagnetic"}, "notes_on_the_results": {"notes": ["Among the atoms of Fe, Vzz lies along 4 different directions.", "By Löwdin's projections, Fe's d orbitals hold 6.74 electrons, and dxy + dx²−y² − (dxz + dyz)/2 − dz² is −0.06, with z along the axis of Vzz. These counts move charge from anions to cations, so they compare only between sites with like neighbours, and to about 0.03 electron. A positive imbalance makes Vzz more positive, but uneven p orbitals, which aren't counted, often outweigh it."]}, "run_times": {"this_property": ["r²SCAN single point with electric field gradients (6 atoms, 17×17×17 k-mesh, spin-polarised): 26 s on 16 vCPUs (AMD EPYC).", "r²SCAN single point with electric field gradients (6 atoms, 13×13×13 k-mesh, spin-polarised): 64 s on 4 vCPUs (AMD EPYC).", "r²SCAN single point (6 atoms, 10×10×10 k-mesh, spin-polarised): 41 s on 4 vCPUs (AMD EPYC).", "Together these used 14 vCPU-minutes."]}}